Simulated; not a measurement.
{"formula": "BaAg2Se2", "space_group": "I4_1/amd", "property": "band gap", "method": {"name": "HSE06, without phonons or spin–orbit coupling, but for the values that name the coupling", "program": "dft", "known_error": "In our tests on 80 compounds of Cu or Ag, HSE06 missed the measured gap by 0.35 eV on average, and was usually too narrow."}, "notes": ["Coordinates of k are in the reciprocal axes of the conventional cell."], "caution": "The crystal's structure or ground state is in some doubt; see the notes after the results.", "structure": {"origin_choice": 2, "cell": {"a": 6.506, "c": 13.618}, "sites": [["Ag", "8c", 0, 0, 0], ["Ba", "4b", 0, 0.25, 0.375], ["Se", "8e", 0, 0.25, 0.1384]], "relaxed_in": "r²SCAN+rVV10", "starting_structure": "a calculated one, made by putting other elements into a structure from the Materials Project or the Crystallography Open Database and relaxing it with the learned potential PET-OMat"}, "values": {"band_gap_eV": 2.8, "gap_type": "indirect, but nearly direct", "valence_top_at": "zone-boundary point k = (0, 0, 1)", "conduction_bottom_at": "Γ", "least_direct_gap_eV": 2.83, "least_direct_gap_at": "Γ", "band_gap_with_spin_orbit_eV": 2.72}, "ground_state": {"method": "r²SCAN+rVV10", "program": "dft", "energy_above_hull_meV_per_atom": 60, "band_gap_eV": 2.23, "magnetic_order": "none"}, "notes_on_the_results": {"notes": ["The gap with spin–orbit coupling is HSE06's, less the 0.08 eV that the coupling takes from the gap in r²SCAN on this structure.", "The remaining notes are on the crystal's structure and ground state.", "The crystal lies 60 meV per atom above another structure of this formula, one built by analogy with a form of BaAg₂Te₂, in space group Pnma."]}, "run_times": {"this_property": ["HSE06 single point with band energies (10 atoms, 32 k-points, bands at 3 k-points): 12 s on 16 vCPUs (AMD EPYC 9R45).", "r²SCAN single point, 2 runs (10 atoms): 10 s (32 k-points) and 16 s (147 k-points) on 4 vCPUs (Intel Xeon).", "r²SCAN single point with band energies, 2 runs (10 atoms, 32 k-points): 8 s (bands at 6 k-points) and 30 s (bands at 39 k-points) on 4 vCPUs (Intel Xeon).", "r²SCAN+SOC single point with band energies (10 atoms, 32 k-points, with a search for the band edges over many further k-points): 8 s on 16 vCPUs (AMD EPYC).", "Together these used 9.6 vCPU-minutes.", "Of these, the runs added for a study of the band edges with spin–orbit coupling (methods run: r²SCAN, r²SCAN+SOC) used 6.4 vCPU-minutes.", "A calculation may also rest on runs that weren't added for it."]}}